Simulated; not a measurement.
{"step": "SiFI2* → SiFI* + I*", "face": "hexagonal MoSi₂(10-11)", "about": "Part of a network of reactions for the thermal atomic layer deposition of MoSi2 on itself. The slab was cut from the crystal at rev-vdW-DF2's lattice (a = 4.612, c = 6.600 Å), and is 6.8 Å thick, with its lowest 45% of atoms held and Si outermost. In rev-vdW-DF2 it had the lowest surface energy, by only 0.7%, of 24 endings of 6 low-index faces that aren't polar, each in its smallest cell, at chemical potentials midway between those of the film's equilibria with its two neighbouring solids. In rev-vdW-DF2's tests of this slab with Cl, CO and an adatom, a finer k-mesh than the energies' moved an energy of adsorption by up to 0.02 eV (1.5%), a wider cell (where the site was the same) by 0.02 eV (1.3%), and more held layers by 0.03 eV (2.0%), where the percentages are of those energies' mean size. The solid MoSi2 of a cycle's reactions is the usual form, against which this one's static energy is +0.028 eV an atom in rev-vdW-DF2. The film is taken to be this form of the crystal, though it may grow in another, or be amorphous.", "method": "Plane-wave PAW DFT in our DFT code. rev-vdW-DF2 made the structures and vibrations, from starts that learned potentials proposed, and r²SCAN+rVV10, optB88-vdW and RPBE are single points on those structures. optB88-vdW is close kin to rev-vdW-DF2, so their agreement shows little, and RPBE has no dispersion, so it binds large fragments too weakly. A star marks what is adsorbed. Each fragment is alone in its cell on a clean face, where a film that grows is crowded and rough. Energies are electronic, with no zero-point energy unless they say so. The slab is Mo18Si42, with its lowest 27 atoms held, in a cell of 1.07 nm² by 22.5 Å, with a dipole correction. Its k-mesh is 2×2 shifted for structures and 3×3 for energies, which are extrapolated from a Gaussian smearing of 0.2 eV. Each energy had a search for lower electronic states. rev-vdW-DF2's also tested for a magnet, and the other methods have spin only where it found one. Wavenumbers are with the slab held still, so by the reduced mass the stretch of a bond to one of its atoms is too low, by up to about half where that atom is much the lighter. Reactants and products are each at their lowest found, and apart, from runs that aren't among those timed here. Atoms count as bonded within 1.22 times the sum of their covalent radii plus 0.1 Å, and hollows of different stacking aren't told apart.", "search": "The learned potential PET-MAD began 18 scans and 40 guesses with the bonds half made, and refined the lowest, which it also tried at 24 other places. Another learned potential climbed from 32 copies of the lowest tops. DFT tried 2 of the lowest paths, and a lower one may exist. Moves between sites and conformers are taken to be faster than the step. One calculator jumped between all these structures, which is the likely cause of any warning on its trajectory's energy.", "known_errors": ["Against 15 barriers of small molecules on Ru, Rh, Ir and NiAl, derived from measurements (three are those of functionals that match molecular beams, one of them RPBE), the mean absolute error was 0.41 eV (46% of the mean size) in rev-vdW-DF2, 0.50 (55%) in r²SCAN+rVV10, 0.35 (39%) in optB88-vdW and 0.16 (18%) in RPBE. On average rev-vdW-DF2 put the 7 from the gas 0.56 eV (77%) too low, the 5 splittings on the surface 0.29 eV (31%) too low and the 3 recombinations 0.28 eV (22%) too high. In rev-vdW-DF2, 29 differences between them of over 0.2 eV (0.87 on average) were 58% off, and 86% had the right sign. So rev-vdW-DF2 missed our pass mark (0.2 eV and 25%, with differences under 50% off and 85% right in sign). RPBE met it. Trends between faces are barely tested. No measured case had a halogen, a precursor or a large ligand, or was on Mo or a silicide.", "A random 162 steps were searched again on PET-MAD alone, about three times as hard and from another seed. In rev-vdW-DF2 its top was over 0.1 eV lower (about 14% of a typical barrier) in 24, and that much higher in 11. Only 10 of the lower ones were converged saddles that lead to the products, and those were at most 0.5 eV lower.", "As a test of the program alone, VASP made r²SCAN+rVV10 single points on the same structures for 1099 steps of smaller fragments without spin. Its barriers differed from our DFT code's by a mean 0.004 eV (0.6% of their mean size), and by at most 0.03."], "outcome": "The top is a saddle that was converged on DFT's forces, with a negative curvature along its mode. DFT relaxations from its two sides gave the structures before and after it. Those could stop at 0.05 eV/Å, so either may be a shelf and no true minimum.", "top_above_the_reactants_eV": {"rev-vdW-DF2": 0.18, "r²SCAN+rVV10": 0.1, "optB88-vdW": 0.14, "RPBE": 0.2, "range": "0.10 eV, 65% of their mean size (0.08 eV without RPBE)"}, "rates": {"about": "By transition-state theory, at kT/h over the highest in free energy of the top and the two sides, with no tunnelling, diffusion or count of equivalent paths. Where two fragments meet, a constant is per site, and is to be multiplied by both coverages. The adsorbate's atoms vibrate harmonically on a rigid slab, with imaginary modes and those under 50 cm⁻¹ raised to that, which understates the entropy of what is loosely bound.", "°C": [200, 300, 400], "forward": {"rev-vdW-DF2_zero_point_change_to_the_top_eV": 0.0, "rev-vdW-DF2_prefactor_over_the_top_at_300_°C_per_s": "2.0e+12", "log10_rate_constant_per_s": {"rev-vdW-DF2": [10.5, 10.8, 11.0], "r²SCAN+rVV10": [11.2, 11.4, 11.6], "optB88-vdW": [10.8, 11.1, 11.3], "RPBE": [10.2, 10.6, 10.9], "range": [1.0, 0.8, 0.7], "range_without_RPBE": [0.7, 0.6, 0.6]}}, "backward": {"rev-vdW-DF2_zero_point_change_to_the_top_eV": -0.01, "rev-vdW-DF2_prefactor_over_the_top_at_300_°C_per_s": "4.9e+12", "log10_rate_constant_per_s": {"rev-vdW-DF2": [2.5, 4.3, 5.5], "r²SCAN+rVV10": [1.9, 3.8, 5.1], "optB88-vdW": [3.0, 4.7, 5.9], "RPBE": [4.5, 5.9, 7.0], "range": [2.6, 2.1, 1.9], "range_without_RPBE": [1.1, 0.9, 0.8]}}}, "in_rev-vdW-DF2": {"apart": {"SiFI2*": "Si to 1 Mo and 1 Si; I to 1 Si", "SiFI*": "Si to 1 Mo and 1 Si; I to 1 Si", "I*": "I to 1 Mo and 1 Si"}, "along_the_path": {"before": {"eV_against_the_top_on_the_structures_mesh": -0.09, "parting_Si2–I4_Å": 2.67, "bonded": "Si to 1 Si; I to 1 Mo and 1 Si"}, "top": {"eV_against_the_top_on_the_structures_mesh": 0.0, "parting_Si2–I4_Å": 3.0, "bonded": "Si to 1 Si; I to 1 Mo and 1 Si"}, "after": {"eV_against_the_top_on_the_structures_mesh": -0.46, "parting_Si2–I4_Å": 4.0, "bonded": "Si to 2 Si; I to 1 Mo and 1 Si"}}, "at_the_top": {"bonds_to_the_slab_Å": {"Si2–Si(s)": [2.32], "I4–Si(s)": [2.74], "I4–Mo(s)": [2.95]}, "own_bonds_Å": {"F1–Si2": 1.61, "Si2–I3": 2.46, "Si2–I4": 3.0}, "bader_charge_e": -0.44, "bader_charges_e": {"F1": -0.87, "Si2": 1.18, "I3": -0.42, "I4": -0.33}, "work_function_eV": {"clean": 5.07, "with_it": 4.83}, "d_band_centre_of_the_bonded_atoms_when_clean_eV": -0.1, "largest_move_of_a_slab_atom_Å": 0.96, "wavenumbers_cm-1": "118i 24 29 60 65 83 97 135 168 211 402 828", "structure_Å": "F1 0.00 0.00 2.29; Si2 -1.43 -0.19 1.58; I3 -3.01 -0.90 3.33; I4 -1.91 2.78 1.52; Si(s) -2.05 -0.38 -0.64; Mo(s) -1.23 3.76 -1.17; Si(s) -4.24 2.14 0.24"}}, "notes_on_the_results": {"doubts": ["SiFI* moves an atom of the slab by 0.87 Å, so it doesn't simply lie on the face as that was cut.", "I* moves an atom of the slab by 0.85 Å, so it doesn't simply lie on the face as that was cut.", "The top moves an atom of the slab by 0.96 Å, so it doesn't simply lie on the face as that was cut."]}, "run_times": ["a search for a fragment's poses with the learned potential PET-MAD (64 atoms): 275 s on 16 vCPUs (AMD EPYC).", "a search for a step's saddles with the learned potential PET-MAD (64 atoms): 516 s on 16 vCPUs (AMD EPYC).", "rev-vdW-DF2 search for a saddle and its ends in our DFT code, with the learned potential PET-MAD choosing the steps (64 atoms): 231 s on 16 vCPUs (AMD EPYC).", "rev-vdW-DF2 relaxation of a slab in our DFT code (60 atoms): 35 s on 16 vCPUs (Intel Xeon).", "rev-vdW-DF2 single point on a slab in our DFT code, with a search for lower electronic states, 3 runs (60 to 64 atoms): 17 to 202 s each on 16 vCPUs (AMD EPYC).", "r²SCAN+rVV10 single point on a slab in our DFT code, with a search for lower electronic states, 2 runs (60 to 64 atoms): 61 to 70 s each on 16 vCPUs (AMD EPYC).", "optB88-vdW single point on a slab in our DFT code, with a search for lower electronic states, 2 runs (60 to 64 atoms): 37 to 101 s each on 16 vCPUs (Intel Xeon).", "RPBE single point on a slab in our DFT code, with a search for lower electronic states, 2 runs (60 to 64 atoms): 34 to 41 s each on 16 vCPUs (AMD EPYC, Intel Xeon).", "searches for saddles and their ends with a learned potential, and not DFT (64 atoms): 17 s on one shared H100.", "rev-vdW-DF2 force constants of an adsorbate by finite differences in our DFT code (64 atoms): 422 s on 16 vCPUs (AMD EPYC)."]}